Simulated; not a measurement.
{"formula": "CsInCl2F2", "space_group": "P4/mmm", "property": "effective masses", "method": {"name": "r²SCAN+rVV10 without spin–orbit coupling or phonons, as the bare bands' conductivity masses, averaged over each edge's carriers at 300 K", "program": "The DFT code and BoltzTraP2 26.3.1", "known_error": "We have no test on bands as narrow as its holes', whose masses depend strongly on the functional, and whose real carriers often hop as small polarons, while in our tests the electrons' masses of 12 semiconductors were 8% off HSE06's."}, "notes": ["A carrier's mass is the harmonic mean over directions.", "The distance to the next band is the least at one k-point, among the states within 0.1 eV of the edge.", "Spin–orbit coupling on its heavy atoms can change the masses markedly.", "Spin–orbit coupling splits a degenerate valence top, and can make the holes' density-of-states mass lighter.", "The remaining notes are on the crystal's structure and ground state.", "The gap of a halide in r²SCAN+rVV10 is typically 25 to 35% too narrow, by our tests."], "values": {"electron_mass_mₑ": 0.43, "electron_masses_by_direction_mₑ": {"in the ab plane": 0.52, "along c": 0.32}, "electron_density_of_states_mass_mₑ": 0.44, "effective_density_of_conduction_states_at_300_K_per_cm3": 7.2e+18, "conduction_bottom_at": "Γ", "distance_to_the_next_conduction_band_eV": 2.47, "hole_mass_mₑ": 5.6, "hole_masses_by_direction_mₑ": {"in the ab plane": 4.1, "along c": 20}, "hole_density_of_states_mass_mₑ": 15, "effective_density_of_valence_states_at_300_K_per_cm3": 1.4e+21, "valence_top_at": "Γ", "distance_to_the_next_valence_band_eV": 0.0}, "structure": {"cell": {"a": 4.215, "c": 8.452}, "sites": [["Cs", "1a", 0, 0, 0], ["In", "1d", 0.5, 0.5, 0.5], ["Cl", "2h", 0.5, 0.5, 0.2092], ["F", "2e", 0, 0.5, 0.5]], "relaxed_in": "r²SCAN+rVV10", "starting_structure": "a calculated one, made by putting other elements into a structure from the Materials Project or the Crystallography Open Database and relaxing it with the learned potential PET-OMat"}, "ground_state": {"method": "r²SCAN+rVV10", "program": "dft", "energy_above_hull_meV_per_atom": 29, "magnetic_order": "none"}, "notes_on_the_results": {"notes": ["Two bands meet at the valence top, to within 5 meV."]}, "run_times": {"this_property": ["r²SCAN+rVV10 single point with band energies, 2 runs (6 atoms, 64 k-points): 5 s (bands at 50 k-points) and 6 s (bands at 49 k-points) on 4 vCPUs.", "r²SCAN+rVV10 single point with band energies, 4 runs (6 atoms, 64 k-points): from 4 s (bands at 266 k-points) to 7 s (bands at 320 k-points) on 16 vCPUs, summing to 22 s.", "BoltzTraP2, band interpolation and Boltzmann transport (6 atoms, 5 bands, 593 irreducible k-points): 23 s on 4 vCPUs (Intel Xeon).", "Together these used 8.1 vCPU-minutes."]}}